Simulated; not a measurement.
{"formula": "Ba2MgIr2Ga", "space_group": "Ibam", "property": "Bader charges", "method": {"name": "r²SCAN, with Bader's analysis of the density", "program": "our DFT code", "known_error": "In our tests on over 100 crystals, our DFT code's and VASP's mean charges of an element differed by 0.01 e in the median, and by about 0.3 e at most, in perchlorates, where our DFT code's match a calculation with all the electrons."}, "notes": ["A Bader charge is not an oxidation state: in a salt it's usually smaller, and in an alloy it also counts how the atoms share the space.", "Our own script averages the atoms' charges, and gives any maximum of the density on a bond between two like atoms of a non-metal or metalloid to those atoms.", "Electrons between the atoms, as in an electride, count as an atom's unless the density has a maximum there.", "The values leave out spin–orbit coupling."], "structure": {"cell": {"a": 6.121, "b": 15.912, "c": 6.226}, "sites": [["Ba", "8j", 0.2478, 0.3318, 0], ["Mg", "4a", 0, 0, 0.25], ["Ir", "8j", 0.228, 0.5906, 0], ["Ga", "4b", 0.5, 0, 0.25]], "relaxed_in": "r²SCAN", "starting_structure": "a calculated one from the Alexandria database"}, "values": {"mean_charges_e": {"Ba": 1.1, "Mg": 1.52, "Ir": -2.08, "Ga": 0.44}, "mean_basin_volumes_Å3": {"Ba": 29.2, "Mg": 6.4, "Ir": 36.1, "Ga": 14.6}}, "ground_state": {"method": "r²SCAN", "program": "our DFT code", "energy_above_hull_meV_per_atom": 66, "magnetic_order": "none"}, "run_times": {"this_property": ["Our DFT code, r²SCAN single point with Bader charges (12 atoms, 288 k-points): 31 s on 16 vCPUs (Intel Xeon)."]}}